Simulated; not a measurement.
{"material": "amorphous Hf₃₁La₂₄Sr₂₄Al₂₁ oxide", "family": "amorphous high-κ oxides", "design": {"base": "Hf", "second": "Al", "second_percent": 21, "third": "Sr", "third_percent": 24, "fourth": "La", "fourth_percent": 24, "nitrogen": 0}, "nominal_atomic_percent": {"Al": 8.28, "Hf": 12.23, "La": 9.47, "O": 60.55, "Sr": 9.47}, "method": "One cell of this glass, which learned potentials quenched from the melt and DFT then relaxed. One cell's values scatter about the glass's. Springs kept the hot anions from pairing. So fast a quench leaves more disorder than a real glass has, and the composition may really crystallise or unmix. VASP then calculated the cells in r²SCAN+rVV10 at one k-point, without spin. A learned potential proposes how the ions follow a strain or a field, and directions in which it slides are pinned. That can leave one cell's modulus a fifth too high. The moduli are Voigt's averages, an upper bound. Neighbours are counted within 1.32 times the cation's usual distance to its three nearest anions, and their means are over the cations. The mean bond length averages each kind of bond's median. The formation energy is from the elements' crystals and molecules, with no correction. The electrons' responses are plain r²SCAN's. The spectrum is of independent electrons on a finer mesh, with the empty bands raised by HSE06's shift. Tauc's line is fitted where α is 30,000 to 200,000 per cm, and no gap is given where it ends well below the cells' lowest transitions. The index is at 633 nm, from ε∞ in a finite field, with that spectrum's dispersion.", "check_against_measurements": {"summary": "Against measurements on dense films and bulk glasses of oxides and oxynitrides, this method's mean error, and its root-mean-square error in a change, were: density 1% low and 5% (45 cases); Young's modulus 18% low and 21% (29 cases); index 1% high and 3% (34 cases); dielectric constant κ 3% low and 37% (76 cases); Tauc gap 13% low and 23% (31 cases, and 1 with no value). Over amorphous materials of all sorts, they were 1% high and 2% for 50 bond lengths, and 1% high and 13% for 53 coordination numbers. No formation energy or thermal conductivity was compared.", "properties": {"density": {"bar": "met", "least_change_taken_as_resolved": "12%"}, "Young's modulus": {"bar": "missed, with an error in a change of 21% (23% among films), against a bar of 11% and 64% for predicting no change", "least_change_taken_as_resolved": "26%"}, "refractive index": {"bar": "missed, with an error in a change of 4.1% among films, against a bar of 3.5% and 19% for predicting no change", "least_change_taken_as_resolved": "7%"}, "dielectric constant κ": {"bar": "missed, with an error in a change of 37% (45% among films), against a bar of 15% and 90% for predicting no change", "least_change_taken_as_resolved": "57%"}, "Tauc gap": {"bar": "missed, with an error in a change of 23%, against a bar of 9% and 39% for predicting no change", "least_change_taken_as_resolved": "26%"}, "mean bond length": {"bar": "missed, with an error in a change of 2.7% among films, against a bar of 2% and 22% for predicting no change", "least_change_taken_as_resolved": "4%"}, "mean coordination number": {"bar": "missed, with an error in a change of 13% (15% among films), against a bar of 10% and 69% for predicting no change", "least_change_taken_as_resolved": "17%"}}}, "atoms_in_the_cell": {"Al": 8, "Hf": 13, "La": 10, "O": 63, "Sr": 10}, "density_g_per_cm3": 6.144, "youngs_modulus_gpa": 76.571, "mean_coordination": 5.951, "mean_bond_length_angstrom": 2.3, "formation_energy_ev_per_atom": -3.55, "bulk_modulus_gpa": 77.552, "shear_modulus_gpa": 28.669, "failures": [], "structure_from_the_learned_potential": {"cubic_cell_side_angstrom": 11.634, "positions_angstrom": {"Al": [[11.039, 1.885, 9.622], [1.507, 0.299, 7.893], [9.701, 7.847, 2.297], [10.647, 5.141, 3.763], [7.063, 6.551, 1.674], [5.043, 4.644, 1.26], [2.167, 1.505, 5.236], [1.339, 6.387, 5.046]], "Hf": [[10.214, 6.624, 6.675], [4.629, 1.639, 7.416], [7.942, 8.356, 8.089], [11.202, 3.339, 0.652], [6.762, 10.937, 7.281], [3.994, 7.336, 3.088], [5.785, 4.535, 7.746], [5.246, 1.294, 1.238], [8.567, 10.285, 4.72], [0.019, 5.317, 10.016], [3.391, 9.654, 0.907], [9.655, 8.67, 11.016], [1.996, 0.889, 2.42]], "La": [[8.149, 3.108, 2.317], [8.104, 0.622, 10.353], [4.718, 10.576, 4.206], [0.923, 7.251, 1.112], [2.849, 2.636, 10.581], [4.043, 6.793, 10.572], [1.007, 8.463, 8.989], [4.335, 7.477, 6.995], [8.387, 2.581, 6.734], [6.953, 9.816, 1.425]], "O": [[3.365, 7.416, 1.133], [6.156, 5.737, 0.397], [0.519, 0.586, 9.317], [8.165, 6.597, 7.168], [3.859, 1.879, 2.642], [2.51, 6.148, 6.312], [5.496, 6.162, 8.852], [10.726, 8.825, 1.222], [9.991, 4.414, 11.064], [10.561, 3.717, 2.535], [8.899, 8.627, 3.611], [3.739, 4.369, 0.153], [0.122, 7.512, 5.65], [2.566, 0.0, 4.398], [7.51, 3.923, 8.454], [9.542, 5.522, 5.084], [8.54, 2.515, 4.358], [0.762, 4.959, 0.442], [3.118, 9.291, 2.872], [8.206, 7.766, 9.951], [10.758, 6.522, 2.677], [4.629, 1.336, 11.056], [10.407, 1.657, 11.309], [5.546, 5.466, 6.013], [6.102, 2.756, 6.499], [8.151, 0.25, 6.21], [4.192, 3.437, 8.446], [4.639, 8.247, 4.815], [8.419, 7.536, 1.072], [6.018, 7.724, 2.489], [1.412, 2.305, 3.881], [2.516, 11.479, 0.755], [9.638, 1.627, 8.604], [6.161, 0.722, 8.614], [7.644, 5.334, 2.778], [1.227, 10.274, 7.396], [7.105, 10.894, 3.536], [11.084, 7.14, 10.661], [11.108, 5.48, 8.025], [3.101, 0.79, 8.458], [1.854, 5.991, 9.645], [5.014, 11.525, 6.357], [1.826, 9.052, 11.342], [3.302, 8.357, 8.886], [0.512, 3.282, 9.703], [2.053, 6.782, 3.487], [3.448, 2.457, 5.912], [9.965, 8.421, 7.598], [10.412, 10.87, 5.106], [5.968, 9.154, 8.027], [4.991, 9.232, 11.423], [7.587, 9.254, 6.085], [10.863, 9.758, 9.943], [1.331, 2.344, 1.023], [8.19, 10.443, 8.688], [8.623, 10.346, 11.562], [7.228, 1.02, 0.911], [0.975, 1.355, 6.535], [0.248, 0.01, 2.624], [0.527, 4.867, 4.652], [4.392, 5.297, 2.801], [5.907, 3.217, 1.804], [4.955, 10.996, 1.832]], "Sr": [[10.828, 1.463, 4.246], [7.921, 5.43, 10.239], [0.86, 9.807, 4.737], [2.115, 4.231, 2.594], [7.31, 6.789, 4.805], [10.347, 10.901, 7.683], [5.114, 3.505, 4.386], [4.376, 10.499, 9.485], [1.746, 4.114, 7.242], [0.119, 11.076, 0.17]]}}, "structure_relaxed_by_dft": {"cubic_cell_side_angstrom": 11.623, "positions_angstrom": {"Al": [[11.005, 1.881, 9.683], [1.509, 0.365, 7.953], [9.648, 7.847, 2.246], [10.593, 5.156, 3.732], [7.006, 6.524, 1.662], [4.973, 4.604, 1.314], [2.152, 1.513, 5.294], [1.318, 6.371, 5.044]], "Hf": [[10.187, 6.585, 6.69], [4.666, 1.645, 7.446], [7.929, 8.326, 8.079], [11.198, 3.352, 0.635], [6.761, 10.898, 7.238], [3.943, 7.399, 3.063], [5.829, 4.53, 7.758], [5.364, 1.214, 1.285], [8.552, 10.362, 4.7], [11.617, 5.319, 10.025], [3.428, 9.672, 0.796], [9.64, 8.688, 10.96], [2.06, 0.89, 2.434]], "La": [[8.117, 3.114, 2.371], [8.029, 0.61, 10.325], [4.616, 10.737, 4.128], [0.899, 7.322, 1.082], [2.877, 2.489, 10.644], [4.004, 6.759, 10.521], [0.954, 8.442, 8.907], [4.355, 7.423, 6.9], [8.428, 2.577, 6.755], [7.073, 9.755, 1.545]], "O": [[3.319, 7.457, 1.109], [6.098, 5.659, 0.426], [0.561, 0.639, 9.4], [8.139, 6.573, 7.145], [4.072, 1.373, 2.904], [2.551, 6.054, 6.23], [5.531, 6.16, 8.853], [10.667, 8.85, 1.19], [9.949, 4.427, 11.081], [10.541, 3.728, 2.52], [8.782, 8.751, 3.449], [3.657, 4.28, 0.239], [0.141, 7.485, 5.731], [2.421, 11.583, 4.52], [7.542, 3.913, 8.489], [9.51, 5.555, 5.06], [8.665, 2.528, 4.398], [0.715, 5.031, 0.479], [3.063, 9.384, 2.78], [8.216, 7.728, 9.926], [10.724, 6.568, 2.682], [4.826, 1.428, 11.078], [10.38, 1.655, 11.361], [5.579, 5.461, 6.009], [6.123, 2.766, 6.506], [8.175, 0.248, 6.205], [4.234, 3.447, 8.473], [4.568, 8.335, 4.768], [8.377, 7.481, 1.036], [5.969, 7.711, 2.458], [1.535, 2.333, 3.864], [2.625, 11.589, 0.67], [9.626, 1.579, 8.647], [6.191, 0.7, 8.585], [7.604, 5.342, 2.793], [1.257, 10.317, 7.509], [7.049, 11.009, 3.577], [11.072, 7.165, 10.627], [11.065, 5.417, 8.036], [3.115, 0.842, 8.514], [1.839, 5.92, 9.597], [4.994, 11.508, 6.371], [1.81, 9.115, 11.25], [3.261, 8.238, 8.758], [0.482, 3.274, 9.866], [1.984, 6.904, 3.493], [3.455, 2.436, 5.968], [9.968, 8.374, 7.623], [10.433, 10.864, 5.033], [5.959, 9.103, 7.922], [4.878, 9.087, 11.196], [7.673, 9.243, 6.057], [10.831, 9.795, 9.898], [1.359, 2.366, 1.098], [8.17, 10.403, 8.655], [8.536, 10.32, 11.505], [7.333, 1.086, 0.998], [0.962, 1.443, 6.612], [0.363, 11.545, 2.592], [0.499, 4.88, 4.58], [4.312, 5.337, 2.826], [5.781, 3.172, 1.951], [5.065, 10.833, 1.641]], "Sr": [[10.892, 1.475, 4.193], [7.889, 5.427, 10.286], [0.837, 9.718, 4.481], [2.016, 4.346, 2.579], [7.302, 6.821, 4.788], [10.347, 10.878, 7.635], [5.043, 3.535, 4.443], [4.276, 10.346, 9.279], [1.846, 4.124, 7.382], [0.177, 11.09, 0.12]]}}, "run_times": ["melt and quench on the learned potential PET-MAD-S 1.6, 6 runs (99 to 104 atoms): 7,711 to 14,585 s each on 4 vCPUs (AMD EPYC).", "r²SCAN+rVV10 relaxation in VASP, 6 runs (99 to 104 atoms): 375 to 3,462 s each on 16 vCPUs (AMD EPYC).", "r²SCAN response to a field in VASP, 4 runs (99 to 104 atoms): 1,702 to 3,296 s each on 16 vCPUs (AMD EPYC, Intel Xeon).", "r²SCAN+rVV10 force constants in VASP, 4 runs (99 to 104 atoms): 722 to 2,166 s each on 16 vCPUs (AMD EPYC, Intel Xeon).", "r²SCAN+rVV10 elastic constants in VASP, 6 runs (99 to 104 atoms): 1,193 to 5,064 s each on 16 vCPUs (AMD EPYC, Intel Xeon).", "HSE06 levels in VASP, 4 runs (99 to 104 atoms): 250 to 338 s each on 16 vCPUs (Intel Xeon).", "r²SCAN optical spectrum in VASP, 4 runs (99 to 104 atoms): 823 to 1,212 s each on 16 vCPUs (AMD EPYC, Intel Xeon).", "r²SCAN response to a field in VASP (again, by damped steps, as the Born charges had missed their sum rule) (101 atoms): 3,997 s on 16 vCPUs (AMD EPYC)."]}